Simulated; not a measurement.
{"formula": "GaN", "space_group": "F-43m", "property": "the optical frequencies, with the atoms that move in each", "method": {"name": "lattice dynamics at Γ, starting from the crystal as relaxed in AM05", "program": "VASP 6.6.1", "run_in": "AM05", "as_run": ["VASP calculated the vibrations at Γ from displacements in AM05, for the relaxed crystal."], "in_general": "The harmonic frequencies at the zone centre of the primitive cell are calculated in the ground state's own method and magnetic order, for a metal or an insulator. They leave out the longitudinal shift, anharmonicity and the rest of the zone, so they can't show that a crystal is stable. Against 15 or more crystals' measurements, r²SCAN's and HSE06's highest frequency was typically 2 or 3% off, more if soft. Our DFT code gives the force constants, or VASP the forces on displaced atoms, from which our own scripts take them. The scripts impose the crystal's symmetry and the acoustic sum rule, and find the modes."}, "notes": ["VASP calculated the vibrations at Γ from displacements in AM05, for the relaxed crystal."], "values": {"lowest_optical_vibration_at_Γ_in_cm⁻¹": 535, "highest_vibration_at_Γ_without_the_longitudinal_shift_in_cm⁻¹": 535}, "structure": {"cell": {"a": 4.502}, "sites": [["Ga", "4a", 0, 0, 0], ["N", "4c", 0.25, 0.25, 0.25]], "relaxed_in": "AM05", "starting_structure": "a calculated one from the Open Quantum Materials Database"}, "notes_on_the_results": {"notes": ["Optical vibrations at Γ in cm⁻¹: 535 (×3). Its kinetic energy is 83% N and 17% Ga. In a polar crystal these are the transverse frequencies.", "Each element's frequency in cm⁻¹, if one of its atoms moved in every primitive cell, all in step, with the other atoms held, as a root mean square over sites and directions: Ga 219 and N 488. That leaves out the forces between an atom and its own copies, the nearest 3.2 Å away, so an atom that moved alone could be far faster. The root mean square of all the frequencies at Γ, with the three acoustic ones as zero, is 378 cm⁻¹."]}, "run_times": {"this_calculation": ["VASP, AM05 forces in one displaced cell for Γ phonons, 2 runs (2 atoms, 9×9×9 k-mesh): 8 to 9 s each on 16 vCPUs."]}}